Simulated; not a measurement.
{"formula": "Re3As7", "space_group": "Im-3m", "property": "relaxed structure and formation energy", "method": {"name": "r²SCAN", "program": "our DFT code", "known_error": "On compounds other than oxides and halides in our tests, it missed measured formation enthalpies by 0.06 eV per atom and volumes by 1.6% on average. Its competing phases and elements may have used any of our builds. Put on one zero, their energies agreed within 0.13 meV per atom in nine of ten, but about one magnetic run in fifty ended in another state."}, "notes": ["A learned potential took the relaxation's first steps, and DFT finished it. No distortion of lower symmetry was looked for, except any that an order of spins or orbitals brings, so the crystal may be unstable against one.", "The values with spin–orbit coupling rest on a further run, with no atom moved. All the others leave it out. In our tests on six compounds, our DFT code and VASP differed by 0.01 eV per atom on average in the coupling's effect on the formation energy.", "The hull is built from a list of measured and predicted phases of these elements, in the same method. Most of those were relaxed by a learned potential and then loosely by DFT, which in a few left the potential's cell as it was.", "In our tests the cohesive energies of 22 transition metals missed by 0.4 eV per atom on average, and a compound carries its elements' errors in proportion.", "The states at the Fermi level are averaged over about 0.1 eV.", "A label such as As1 counts that element's sites, in the structure's order.", "The formation energy is relative to hcp Re and black As (not its usual form).", "Our list of phases has no other structure of this formula, so none was compared."], "structure": {"cell": {"a": 8.794}, "sites": [["Re", "12e", 0.3407, 0, 0], ["As", "12d", 0.25, 0, 0.5], ["As", "16f", 0.1659, 0.1659, 0.1659]], "relaxed_in": "r²SCAN", "before_relaxation": {"source": "a measured one from the Crystallography Open Database", "space_group": "Im-3m", "cell": {"a": 8.716}, "sites": [["Re", "12e", 0.3406, 0, 0], ["As", "12d", 0.25, 0, 0.5], ["As", "16f", 0.1678, 0.1678, 0.1678]]}}, "values": {"formation_energy_eV_per_atom": -0.076, "energy_above_hull_meV_per_atom": 29, "cohesive_energy_eV_per_atom": 4.35, "band_gap_eV": 0.0, "states_at_fermi_level_per_eV_per_atom": 0.58, "unenhanced_sommerfeld_coefficient_mJ_per_K2_per_mol_of_atoms": 1.38, "density_g_per_cm3": 10.58, "volume_Å3_per_atom": 17.0, "magnetic_order": "none", "formation_energy_with_spin_orbit_eV_per_atom": -0.055, "band_gap_with_spin_orbit_eV": 0.0, "states_at_fermi_level_with_spin_orbit_per_eV_per_atom": 0.48, "dimensions_of_bonding": 3, "is_polar": false, "nearest_neighbours_Å": {"As–As": 2.56, "Re–As": 2.57}, "neighbours": {"Re": "8 As (4 at 2.57 and 4 at 2.61 Å) and 1 Re at 2.80 Å [ReAs₈ square antiprism]", "As1": "4 Re at 2.61 Å and 4 As at 3.11 Å", "As2": "4 As (1 at 2.56 and 3 at 2.92 Å) and 3 Re at 2.57 Å"}, "lowest_mixture_of_other_formulas": [{"formula": "Re6As13", "space_group": "R-3", "share_of_atoms": 0.95, "formation_energy_eV_per_atom": -0.111, "structure_is_by_analogy": true}, {"formula": "As", "share_of_atoms": 0.05}], "energy_above_that_mixture_meV_per_atom": 29}, "measured": ["Measured at an unlisted temperature: a = 8.716 Å (Jensen et al., Journal of the Less-Common Metals 17, 455, 1969; COD 1537466). The relaxed volume is 2.7% larger. In the measured cell, the relaxed fractional coordinates put every atom within 0.03 Å of its measured place.", "Measured: formation enthalpy -22.8 kcal/mol (298 K).", "Measured: formation enthalpy -0.09887 eV/atom (single crystal, 298.15 K).", "Measured: volume 16.54 Å³/atom (diffraction).", "Measured: volume 16.55 Å³/atom (diffraction)."], "notes_on_the_results": {"notes": ["Through its 8 As, Re shares a face with 1 Re, edges with 4 Re, and corners with 8 Re.", "The relaxed crystal is itself among the listed phases, one from the Materials Project, and the Materials Project or the COD lists a sample in its space group.", "No lower state came from starting with parallel or opposed spins. The first, coarse run had moments, which died in the relaxation.", "With spin–orbit coupling any gap is at most 0.04 eV."]}, "run_times": {"relaxation_and_ground_state": ["Our DFT code, r²SCAN single point, 7 runs (20 atoms): from 13 s (5×5×5 k-mesh, light settings) to 21 s (5×5×5 k-mesh, spin-polarised, light settings) on 4 vCPUs (AMD EPYC), summing to 1.9 min.", "Our DFT code, r²SCAN single point, 5 runs (spin-polarised, light settings): from 12 s (40 atoms, 54 k-points) to 17 s (20 atoms, 5×5×5 k-mesh) on 16 vCPUs (AMD EPYC), summing to 75 s.", "Our DFT code, r²SCAN relaxation, 2 runs (20 atoms, 5×5×5 k-mesh, spin-polarised): 19 s (5 steps) and 29 s (6 steps) on 16 vCPUs.", "Our DFT code, r²SCAN single point with band energies (20 atoms, 5×5×5 k-mesh, bands at 47 k-points): 14 s on 16 vCPUs (AMD EPYC).", "Our DFT code, r²SCAN single point with density of states (20 atoms, 4×4×4 k-mesh, 8×8×8 k-mesh for the density of states): 11 s on 16 vCPUs (AMD EPYC).", "Our DFT code, r²SCAN+SOC single point with density of states (20 atoms, 4×4×4 k-mesh, 8×8×8 k-mesh for the density of states): 2.9 min on 16 vCPUs (AMD EPYC).", "Our DFT code, r²SCAN+SOC single point with band energies (20 atoms, 4×4×4 k-mesh, bands at 9 k-points): 20 s on 16 vCPUs (AMD EPYC).", "Together these used 99 vCPU-minutes."]}}